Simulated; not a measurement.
{"formula": "ZrTa14W", "space_group": "Cmmm", "property": "plasma frequency and Fermi velocity", "method": {"name": "r²SCAN", "program": "The DFT code and BoltzTraP2 26.3.1", "known_error": "In our tests on 28 metals, its plasma frequencies missed the measured ones by 13% in the median and were mostly too high, most of all in the magnets Fe and FeSn, at 1.7 and 2.6 times the measured."}, "notes": ["BoltzTraP2 interpolated the bands from 13520 irreducible k-points. The sums over the Fermi surface are at 300 K, without spin–orbit coupling. The plasma frequency is Drude's, unscreened. All electrons are taken to have one mean free path λ, which isn't calculated. Correlations that make electrons heavier are left out."], "values": {"plasma_frequency_eV": 6.44, "rms_fermi_velocity_1e5_m_per_s": 4.79, "resistivity_times_mean_free_path_1e-16_ohm_m2": 6.14, "lowest_plasma_frequency_eV": 5.67, "highest_plasma_frequency_eV": 7.41, "resistivity_times_mean_free_path_along_best_axis_1e-16_ohm_m2": 4.73, "resistivity_times_mean_free_path_along_worst_axis_1e-16_ohm_m2": 7.9}, "structure": {"cell": {"a": 6.638, "b": 9.356, "c": 9.337}, "sites": [["Zr", "2a", 0, 0, 0], ["Ta", "2c", 0.5, 0, 0.5], ["Ta", "2d", 0, 0, 0.5], ["Ta", "4e", 0.25, 0.25, 0], ["Ta", "4f", 0.25, 0.25, 0.5], ["Ta", "8n", 0, 0.2468, 0.2516], ["Ta", "8o", 0.259, 0, 0.2495], ["W", "2b", 0.5, 0, 0]], "relaxed_in": "r²SCAN", "starting_structure": "a calculated one from the Alexandria database"}, "ground_state": {"method": "r²SCAN", "program": "dft", "energy_above_hull_meV_per_atom": 54, "magnetic_order": "none"}, "notes_on_the_results": {"notes": ["The plasma frequency is 7.41 eV along a, 6.13 along b and 5.67 along c, with a root mean square of 6.44. On their own k-mesh, these sums have 1.26 states per eV and atom at the Fermi level.", "The resistivity times λ is 4.73 × 10⁻¹⁶ Ω m² along a, 6.65 along b and 7.90 along c, with a harmonic mean of 6.14."]}, "run_times": {"this_property": ["r²SCAN single point with band energies, 36 runs (16 atoms, 144 k-points): from 14 s (bands at 55 k-points) to 2.7 min (bands at 901 k-points) on 16 vCPUs, summing to 39 min.", "BoltzTraP2, band interpolation and Boltzmann transport, 5 runs (16 atoms, 17 bands): from 6 s (55 irreducible k-points) to 33 s (2,316 irreducible k-points) on 4 vCPUs (AMD EPYC), summing to 61 s.", "BoltzTraP2, band interpolation and Boltzmann transport, 2 runs (16 atoms, 17 bands): 2.3 min (6,636 irreducible k-points) and 13 min (13,520 irreducible k-points) on 32 vCPUs.", "Together these used 19 vCPU-hours."]}}